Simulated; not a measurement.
{"formula": "Ca2MoF8", "space_group": "C2/m", "property": "phonon spectrum", "method": {"name": "harmonic phonons by finite displacements in r²SCAN+U", "program": "The DFT code for the forces and phonopy 4.13 for the interpolation, with our own scripts for the force constants and sums", "known_error": "In our tests of r²SCAN on magnetic insulators, mostly with a U, the highest optical frequency at Γ, without any longitudinal shift, was typically 1% from the measured one and at worst 35% (17 crystals), and the entropy, which lacks the spins' part, up to 22% too low (4)."}, "notes": ["The force constants are from frozen waves at 6 distinct wavevectors, on a superlattice that is at least 7 Å across.", "The LO–TO splitting is from Born charges and ε∞ found by perturbation theory with PBEsol+U, on the crystal as relaxed in PBEsol+U, with a U of 4.38 eV on Mo, so the longitudinal modes and the highest frequency are less sure than the rest.", "The optical frequencies at Γ are without the shift of the longitudinal modes.", "On a superlattice under 10 Å across the displacements may be off by 5% or more, since it has few of the long waves on which they rest.", "The sums over the modes are given whether or not the crystal survives to each temperature, and leave out anharmonicity, thermal expansion and the spins' part.", "An instability between the calculated wavevectors could be missed, as could a weak one to a uniform strain.", "The Debye temperature is that of a Debye spectrum with the same mean frequency, and can lie far from the usual one, which rests on the sound waves.", "The dispersion's lines are in the reciprocal axes of the conventional cell, and run from Γ up to the wave that doubles the primitive cell. A point with * is interpolated, which is least sure for the lowest branches, and can make a real mode imaginary. At ζ = 0 the longitudinal modes have their shift for that direction. On a superlattice under 10 Å across, a low mode with * can be off by half or more, as one was in our test of HfVGe.", "Wavevectors q are in the reciprocal axes of the conventional cell.", "The remaining notes are on the crystal's structure and ground state.", "The gap in r²SCAN+U may be too narrow, but a U on Mo or W can also open a gap in a crystal that is really a metal.", "r²SCAN+U can choose the wrong magnetic order, or give one to a crystal that really has none."], "caution": "The crystal's structure or ground state is in some doubt; see the notes after the results.", "values": {"has_imaginary_modes": false, "highest_frequency_cm-1": 627, "optical_frequencies_at_gamma_cm-1": [89, 106, 133, 144, 163, 164, 173, 182, 183, 250, 273, 282, 285, 288, 291, 305, 310, 323, 328, 340, 359, 361, 368, 417, 428, 435, 449, 486, 539, 573], "highest_longitudinal_frequency_at_gamma_cm-1": 627, "frequencies_at_zone_boundary_cm-1": {"q = (1, 0, 1/2)": [30, 37, 71, 104, 104, 126, 137, 166, 166, 183, 184, 195, 224, 271, 285, 286, 288, 294, 304, 322, 325, 327, 329, 361, 366, 382, 419, 435, 458, 460, 496, 573, 585], "q = (0, 0, 1/2)": [31, 53, 57, 74, 87, 134, 143, 145, 167, 175, 179, 210, 250, 274, 278, 285, 286, 295, 302, 305, 329, 335, 361, 362, 369, 417, 422, 435, 444, 446, 486, 574, 594], "q = (1, 0, 0)": [61, 62, 76, 95, 110, 133, 140, 148, 159, 170, 179, 182, 247, 254, 275, 280, 281, 290, 305, 328, 338, 341, 361, 364, 368, 386, 419, 435, 451, 466, 492, 570, 579], "q = (1/2, 1/2, 1/2)": [90, 104, 104, 119, 129, 132, 152, 162, 192, 196, 211, 230, 233, 238, 256, 279, 285, 293, 296, 338, 341, 348, 360, 373, 378, 388, 393, 416, 431, 449, 493, 522, 579], "q = (1/2, 1/2, 0)": [92, 99, 108, 114, 123, 131, 156, 160, 199, 200, 210, 233, 234, 243, 248, 282, 282, 294, 297, 335, 337, 344, 364, 372, 378, 389, 393, 417, 430, 453, 493, 520, 578]}, "dispersion_cm-1": {"(ζ, 0, 0)": {"ζ = 0": [0, 0, 0, 90, 106, 133, 144, 163, 164, 174, 182, 185, 250, 273, 282, 288, 291, 305, 306, 315, 328, 340, 352, 360, 361, 369, 417, 428, 435, 486, 514, 573, 582], "ζ = 1/2*": [32, 37, 66, 93, 103, 139, 142, 150, 166, 172, 181, 182, 247, 267, 273, 283, 287, 298, 306, 321, 328, 344, 356, 361, 368, 378, 418, 435, 435, 484, 501, 569, 584], "ζ = 1": [61, 62, 76, 95, 110, 133, 140, 148, 159, 170, 179, 182, 247, 254, 275, 280, 281, 290, 305, 328, 338, 341, 361, 364, 368, 386, 419, 435, 451, 466, 492, 570, 579]}, "(0, ζ, 0)": {"ζ = 0": [0, 0, 0, 90, 108, 133, 144, 163, 173, 182, 183, 240, 250, 279, 282, 285, 288, 291, 305, 310, 323, 340, 359, 361, 368, 412, 428, 435, 449, 486, 496, 539, 573], "ζ = 1/2*": [92, 100, 107, 120, 121, 137, 152, 156, 201, 204, 205, 233, 237, 240, 249, 278, 284, 291, 299, 335, 335, 353, 364, 372, 375, 387, 399, 415, 430, 451, 497, 518, 578], "ζ = 1": [61, 62, 76, 95, 110, 133, 140, 148, 159, 170, 179, 182, 247, 254, 275, 280, 281, 290, 305, 328, 338, 341, 361, 364, 368, 386, 419, 435, 451, 466, 492, 570, 579]}, "(0, 0, ζ)": {"ζ = 0": [0, 0, 0, 90, 106, 133, 145, 163, 164, 178, 182, 189, 250, 273, 282, 285, 288, 291, 305, 312, 328, 340, 359, 361, 368, 417, 428, 433, 435, 449, 486, 573, 592], "ζ = 1/4*": [21, 31, 37, 89, 92, 139, 143, 149, 165, 177, 181, 202, 250, 275, 278, 286, 289, 290, 304, 309, 328, 337, 361, 361, 368, 417, 424, 435, 439, 448, 486, 574, 593], "ζ = 1/2": [31, 53, 57, 74, 87, 134, 143, 145, 167, 175, 179, 210, 250, 274, 278, 285, 286, 295, 302, 305, 329, 335, 361, 362, 369, 417, 422, 435, 444, 446, 486, 574, 594]}}, "density_of_states": {"bin_width_cm-1": 40, "percent_of_modes": [1, 3, 9, 9, 10, 8, 9, 11, 10, 9, 9, 3, 4, 2, 4, 0]}, "mean_frequency_cm-1": 286, "mean_frequency_by_element_cm-1": {"Ca": 234, "Mo": 244, "F": 305}, "debye_temperature_of_the_mean_frequency_K": 550, "widest_gap_cm-1": 0, "zero_point_energy_meV_per_atom": 53.3, "vibrational_free_energy_meV_per_atom": {"50 K": 53, "100 K": 51, "200 K": 41, "298 K": 21, "600 K": -76, "1000 K": -263}, "vibrational_entropy_J_per_K_mol_atoms": {"50 K": 1.5, "100 K": 5.6, "200 K": 14.9, "298 K": 22.6, "600 K": 38.4, "1000 K": 50.8}, "isochoric_heat_capacity_J_per_K_mol_atoms": {"50 K": 3.2, "100 K": 9.2, "200 K": 17.4, "298 K": 20.9, "600 K": 23.8, "1000 K": 24.5}, "isochoric_specific_heat_at_298_K_J_per_g_K": 0.7, "mean_on_site_force_constant_N_per_m": {"Ca": 153, "Mo": 467, "F": 125}, "rms_displacement_along_one_axis_at_298_K_Å": {"Ca": 0.097, "Mo": 0.084, "F": 0.116}, "rms_displacement_along_one_axis_at_0_K_Å": {"Ca": 0.049, "Mo": 0.035, "F": 0.063}, "rms_displacement_by_axis_at_298_K_Å": {"Ca": {"a": 0.102, "b": 0.086, "c": 0.099}, "Mo": {"a": 0.077, "b": 0.073, "c": 0.095}, "F": {"a": 0.116, "b": 0.106, "c": 0.122}}}, "structure": {"cell": {"a": 11.343, "b": 3.664, "c": 8.031, "beta": 105.85}, "sites": [["Ca", "4i", 0.2368, 0, 0.6888], ["Mo", "2a", 0, 0, 0], ["F", "4i", 0.0812, 0, 0.8103], ["F", "4i", 0.184, 0, 0.1275], ["F", "4i", 0.329, 0, 0.4687], ["F", "4i", 0.4497, 0, 0.8579]], "relaxed_in": "r²SCAN+U (U = 2.7 eV on Mo)", "starting_structure": "a calculated one from the Alexandria database"}, "ground_state": {"method": "r²SCAN+U", "program": "dft", "energy_above_hull_meV_per_atom": 71, "magnetic_order": "ferromagnetic", "kind_of_order_is_decided_in_this_method": false}, "notes_on_the_results": {"notes": ["The zone's boundary is listed only where a wave doubles the cell. The softest mode there has 47% of its kinetic energy on F, 33% on Mo and 21% on Ca.", "The spectrum has no gap wider than 6 cm⁻¹.", "The forces are those of its calculated ferromagnetic order at 0 K.", "The remaining notes are on the crystal's structure and ground state.", "The magnetic order is undecided, since the lowest states are too close to rank with confidence.", "The gap depends on the order: in r²SCAN+U and on the same k-points, another state, with opposed spins and no net moment, has a gap that is 0.07 eV wider.", "A U works against bonds between atoms of Mo or W, and favours moments in their place. In this crystal, atoms of Mo or W have moments, and their polyhedra share edges or faces. Not all such neighbours really bond. But if these do, their moments, their couplings and the gap may be false, and a form with shorter bonds may be more stable."]}, "run_times": {"this_property": ["r²SCAN+U single point, 99 runs (spin-polarised): from 11 s (11 atoms, 128 k-points) to 77 s (22 atoms, 64 k-points) on 16 vCPUs, summing to 49 min.", "PBEsol+U single point, 5 runs (11 atoms, spin-polarised): from 6 s (30 k-points, light settings) to 18 s (81 k-points) on 4 vCPUs, summing to 66 s.", "PBEsol+U search for the lowest filling of the orbitals, 2 runs (11 atoms, 16 k-points, spin-polarised, light settings): 9 to 27 s each on 4 vCPUs (Intel Xeon).", "PBEsol+U relaxation (11 atoms, 81 k-points, spin-polarised, 6 steps): 10 s on 16 vCPUs (Intel Xeon).", "PBEsol+U single point with band energies, 2 runs (11 atoms, 240 k-points, spin-polarised): 9 s (bands at 31 k-points) and 11 s (bands at 134 k-points) on 16 vCPUs (Intel Xeon).", "PBEsol+U DFPT permittivity and Born charges with their ground state (11 atoms, 108 k-points, further k-points of its own for the field's response, spin-polarised): 31 s on 16 vCPUs (Intel Xeon).", "phonopy, phonon spectrum and thermal properties from given force constants (11 atoms): 5 s on 4 vCPUs (AMD EPYC).", "phonopy, phonon density of states from given force constants (11 atoms): 3 s on 4 vCPUs (AMD EPYC).", "phonopy, phonon dispersion from given force constants (11 atoms): 2 s on 4 vCPUs (AMD EPYC).", "Together these used 13 vCPU-hours."]}}